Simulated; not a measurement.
{"formula": "YMg14Zr", "space_group": "Pm", "property": "magnetic ground state among collinear orders", "method": {"name": "r²SCAN", "program": "dft", "known_error": "On metals with no moment on V to Ni or in an f shell in our tests, it told rightly whether a magnet has a net moment or is an antiferromagnet in 4 of 7, gave moments to 7 of 18 that have no magnetic order, and made weak magnets' moments several times too large. Its competing phases and elements may have used any of our builds. Put on one zero, their energies agreed within 0.13 meV per atom in nine of ten, but about one magnetic run in fifty ended in another state."}, "notes": ["The moments are spins alone, and a site's is that within a sphere whose radius is about 0.4 of its atom's shortest bond.", "r²SCAN can give a metal moments that are too large, or that the real one lacks, and can choose the wrong order."], "caution": "Some of these results are doubtful; see the notes after them.", "values": {"magnetic_order": "antiferromagnetic", "kind_of_order_is_decided_in_this_method": true, "net_moment_μB_per_formula_unit": 0.0, "site_moments_μB": {"Zr": [0.66, -0.66]}, "list_of_orders": [{"order": "the ground state's order (spins opposed in none of the Zr–Zr pairs at 6.20 Å, all at 6.27 Å and all at 9.87 Å)", "energy_meV_per_magnetic_atom": -46}, {"order": "spins opposed in none of the Zr–Zr pairs at 6.20 Å, all at 6.27 Å and none at 9.87 Å", "energy_meV_per_magnetic_atom": -40}, {"order": "spins opposed in all of the Zr–Zr pairs at 6.20 Å, all at 6.27 Å and none at 9.87 Å", "energy_meV_per_magnetic_atom": -33}, {"order": "parallel spins", "energy_meV_per_magnetic_atom": 0}]}, "structure": {"cell": {"a": 6.201, "b": 9.87, "c": 6.275, "beta": 103.71}, "sites": [["Y", "1a", 0, 0, 0], ["Mg", "1a", 0.469, 0, 0.8469], ["Mg", "1a", 0.4817, 0, 0.3661], ["Mg", "1b", 0.453, 0.5, 0.1134], ["Mg", "1b", 0.4588, 0.5, 0.6123], ["Mg", "1b", 0.9253, 0.5, 0.9779], ["Mg", "1b", 0.9269, 0.5, 0.4777], ["Mg", "2c", 0.2201, 0.2653, 0.3106], ["Mg", "2c", 0.225, 0.2663, 0.8031], ["Mg", "2c", 0.704, 0.2356, 0.1747], ["Mg", "2c", 0.7125, 0.2374, 0.6696], ["Zr", "1a", 0.9988, 0, 0.4997]], "relaxed_in": "r²SCAN", "starting_structure": "a calculated one from the Alexandria database"}, "ground_state": {"method": "r²SCAN", "program": "dft", "energy_above_hull_meV_per_atom": 34}, "notes_on_the_results": {"notes": ["By their coarse meshes of k-points, the list's energies can be several meV off.", "The crystal's relaxation began in space group Amm2 with 16 atoms in the primitive cell, and didn't keep that symmetry.", "Spins are parallel out to 6.20 Å, and opposed in all of the Zr–Zr pairs at 6.27 Å and in all at 7.71 Å. The spins form alternating (011) layers, 5.2 Å apart.", "This is the lowest state found from 23 collinear starts. The list's distances and energies, per Zr, are from rougher runs with fewer k-points, on one structure close to the final one. With the two compared states relaxed and with the full k-points, this state lies 48 meV per Zr below parallel spins. The list leaves out further states, from +4.5 up.", "Parallel spins gain 371 meV per Zr by a distortion that changes the crystal's symmetry, to which an opposed order led, and the comparison allows for that."]}}